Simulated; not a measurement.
{"formula": "MgAg2Zn3", "space_group": "C2/m", "property": "electric field gradients and quadrupole couplings", "method": {"name": "r²SCAN", "program": "dft", "known_error": "In our tests on 74 crystals, 83 quadrupole couplings of various elements lay typically 10% from the measured ones, and within 25% four times in five, though small ones can be far off."}, "notes": ["The gradients are for atoms at rest. Vzz is the tensor's principal value of largest size. A coupling is the size of eQVzz/h, for the isotope's tabulated quadrupole moment Q (Stone, IAEA, INDC(NDS)-0833, 2021). A site's number counts its element's sites in the structure's order."], "caution": "Some of these results are doubtful; see the notes after them.", "structure": {"cell": {"a": 12.143, "b": 3.869, "c": 9.051, "beta": 116.48}, "sites": [["Mg", "4i", 0.1302, 0, 0.133], ["Ag", "4i", 0.2879, 0, 0.6249], ["Ag", "4i", 0.4501, 0, 0.1263], ["Zn", "4i", 0.0379, 0, 0.3802], ["Zn", "4i", 0.2027, 0, 0.8676], ["Zn", "4i", 0.3826, 0, 0.3851]], "relaxed_in": "r²SCAN", "starting_structure": "a calculated one from the Alexandria database"}, "values": {"sites": {"Mg": {"Vzz_1e21_V_per_m2": 0.47, "asymmetry": 0.48, "isotope": "25Mg", "quadrupole_coupling_size_MHz": 2.25, "highest_NQR_line_MHz": 0.649}, "Ag1": {"Vzz_1e21_V_per_m2": -1.14, "asymmetry": 0.85}, "Ag2": {"Vzz_1e21_V_per_m2": -1.55, "asymmetry": 0.68}, "Zn1": {"Vzz_1e21_V_per_m2": -1.08, "asymmetry": 0.05, "Vzz_axis": "along its bonds to Mg and Zn", "isotope": "67Zn", "quadrupole_coupling_size_MHz": 3.2, "highest_NQR_line_MHz": 0.959}, "Zn2": {"Vzz_1e21_V_per_m2": -1.45, "asymmetry": 0.23, "Vzz_axis": "at 46° to its shortest bond (to Ag)", "isotope": "67Zn", "quadrupole_coupling_size_MHz": 4.29, "highest_NQR_line_MHz": 1.27}, "Zn3": {"Vzz_1e21_V_per_m2": -1.35, "asymmetry": 0.32, "Vzz_axis": "at 21° to its shortest bond (to Zn)", "isotope": "67Zn", "quadrupole_coupling_size_MHz": 3.98, "highest_NQR_line_MHz": 1.17}}}, "ground_state": {"method": "r²SCAN", "program": "dft", "energy_above_hull_meV_per_atom": 48, "magnetic_order": "none"}, "notes_on_the_results": {"notes": ["At Zn1, a coarser mesh of k-points changes the gradient by 7%.", "At Zn2, a coarser mesh of k-points changes the gradient by 9%.", "At Zn3, a coarser mesh of k-points changes the gradient by 9%.", "At Mg, Ag1 and Ag2, a coarser mesh of k-points may change the gradient by up to a quarter, or by 0.04 × 10²¹ V/m² where it is small.", "Where the asymmetry is near 1, Vzz's sign and axis say little."]}, "run_times": {"this_property": ["r²SCAN single point with electric field gradients, 2 runs (12 atoms): 16 s (960 k-points) and 19 s (480 k-points) on 16 vCPUs."]}}